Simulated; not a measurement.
{"formula": "NaO2", "space_group": "Pnnm", "property": "dielectric response", "method": {"name": "r²SCAN finite displacements for the vibrations and the Born charges, by forces and Berry phases, and HSE06 perturbation theory for the electronic permittivity, at 0 K, in its magnetic order and averaged over that order's domains", "program": "dft", "known_error": "In our tests of this method on magnetic insulators in which HSE06 gave a value, most of them with a U, the electronic permittivity was typically 5% from the measured one (12 crystals, whose mean errors reached 10%), and the static one typically 7% (15, many measured at room temperature, whose mean errors reached 21%)."}, "notes": ["Perturbation theory here doesn't take r²SCAN with spin, so the electronic permittivity is HSE06's, on the same structure.", "The indices and the reflectance, at normal incidence, hold well below the gap and above the vibrations, and the polarisability is by Clausius and Mossotti's relation. A single permittivity is a mean over directions, and the single index and the reflectance follow from the mean electronic permittivity. The principal indices are listed lowest first, and the birefringence is their spread.", "Tensors have x along a and y in the plane of a and b, and a Born tensor is that of the atom at its site's listed position, with a row for each direction of the field.", "The listed frequencies are harmonic, at Γ and transverse, with each degenerate set given once. Stability away from Γ wasn't calculated.", "The remaining notes are on the crystal's structure and ground state.", "Where the moments lie on non-metals, the gap in r²SCAN can be far narrower than a hybrid functional's.", "r²SCAN can choose the wrong magnetic order, or give one to a crystal that really has none."], "caution": "Some of these results are doubtful; see the notes after them.", "structure": {"cell": {"a": 4.344, "b": 5.534, "c": 3.285}, "sites": [["Na", "2a", 0, 0, 0], ["O", "4g", 0.1119, 0.4177, 0]], "relaxed_in": "r²SCAN", "starting_structure": "a measured one from the Crystallography Open Database"}, "values": {"static_permittivity": 4.18, "electronic_permittivity": 2.08, "ionic_permittivity": 2.11, "refractive_index": 1.44, "principal_refractive_indices": [1.38, 1.461, 1.479], "birefringence": 0.099, "reflectance_below_the_gap": 0.033, "electronic_polarisability_Å3_per_formula_unit": 2.49, "static_permittivity_tensor": [[4.7, 0, 0], [0, 3.7, 0], [0, 0, 4.15]], "electronic_permittivity_tensor": [[2.19, 0, 0], [0, 2.13, 0], [0, 0, 1.9]], "born_charges_e": [{"site": "Na", "mean": 1.05, "tensor": [[1.13, -0.2, 0], [0.13, 1.01, 0], [0, 0, 1.02]]}, {"site": "O", "mean": -0.53, "tensor": [[-0.56, -0.01, 0], [-0.02, -0.5, 0], [0, 0, -0.51]]}], "infrared_active_frequencies_cm-1": [115, 153, 208, 218, 224, 275, 275], "permittivity_that_each_adds": [0.04, 0.16, 0.75, 0.18, 0.58, 0.09, 0.3], "other_optical_frequencies_cm-1": [76, 172, 177, 215, 233, 239, 1209, 1232], "highest_polar_longitudinal_frequency_cm-1": 339}, "measured": ["Measured: highest zone-centre phonon 1163 cm⁻¹ (Raman scattering)."], "ground_state": {"method": "r²SCAN", "program": "dft", "energy_above_hull_meV_per_atom": 0, "magnetic_order": "antiferromagnetic"}, "notes_on_the_results": {"notes": ["Those differ slightly, which adds to the error of any difference between the runs, and can by itself fail a check.", "Of the 2.11 that the ions add to the mean permittivity, 0.75 comes from the vibration at 208 cm⁻¹ (kinetic energy 58% Na and 42% O), 0.58 from that at 224 cm⁻¹ (75% Na and 25% O) and 0.30 from that at 275 cm⁻¹ (51% O and 49% Na). The lowest vibration that adds 0.1 or more is at 153 cm⁻¹ (66% O and 34% Na), and adds 0.16. The polar vibrations' mean frequency, weighted by what each adds and taken over inverse squares, is 215 cm⁻¹. That leaves out those under 153 cm⁻¹, which together add only 0.04.", "The lowest optical vibration's kinetic energy is 53% O and 47% Na, and the highest one's 100% O.", "Where the gap without exact exchange is narrow or closed, as it is here, HSE06's electronic permittivity can be far off.", "The structure's symmetry forbids piezoelectricity.", "A comparison in PBEsol, on the crystal relaxed again, gave no result. In PBEsol the least direct gap is only 0.14 eV, under our limit of 0.3 eV, below which the response to a field may not be converged. That relaxation, and any run in PBEsol with phonons or Berry phases, count in this record's times, but not in its values."]}, "run_times": {"this_property": ["r²SCAN finite-difference Γ-point phonons with their ground state (12 atoms, 150 k-points, spin-polarised): 2.4 min on 16 vCPUs (Intel Xeon).", "r²SCAN single point with Berry-phase polarisation, 8 runs (12 atoms, 7×7×7 k-mesh, spin-polarised): 8 to 89 s each on 16 vCPUs (Intel Xeon), summing to 7.6 min.", "r²SCAN single point with Berry-phase polarisation, 2 runs (12 atoms, 7×7×7 k-mesh, spin-polarised): 87 to 97 s each on 16 vCPUs (Intel Xeon).", "HSE06 single point (12 atoms, 48 k-points, spin-polarised): 24 s on 16 vCPUs (Intel Xeon).", "HSE06 DFPT permittivity and Born charges with their ground state (12 atoms, 48 k-points, further k-points of its own for the field's response, spin-polarised): 4.0 min on 32 vCPUs (Intel Xeon).", "PBEsol single point (12 atoms, 60 k-points, spin-polarised): 9 s on 4 vCPUs (AMD EPYC).", "PBEsol relaxation, 2 runs (12 atoms, spin-polarised): 7 s (240 k-points, 2 steps) and 13 s (126 k-points, 8 steps) on 16 vCPUs (AMD EPYC).", "PBEsol single point with band energies, 2 runs (12 atoms, 240 k-points, spin-polarised): 8 s (bands at 40 k-points) and 15 s (bands at 226 k-points) on 16 vCPUs (AMD EPYC).", "Together these used 5.9 vCPU-hours."]}}